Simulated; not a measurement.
{"material": "amorphous Hf₃₉Zr₃₃Al₂₈ oxide", "family": "amorphous high-κ oxides", "design": {"base": "Hf", "second": "Al", "second_percent": 28, "third": "Zr", "third_percent": 33, "fourth": null, "fourth_percent": 0, "nitrogen": 0}, "nominal_atomic_percent": {"Al": 9.79, "Hf": 13.64, "O": 65.03, "Zr": 11.54}, "method": "One cell of this glass, which learned potentials quenched from the melt and DFT then relaxed. One cell's values scatter about the glass's. Springs kept the hot anions from pairing. So fast a quench leaves more disorder than a real glass has, and the composition may really crystallise or unmix. VASP then calculated the cells in r²SCAN+rVV10 at one k-point, without spin. A cell counts as relaxed if no force is over 0.15 eV/Å. A learned potential proposes how the ions follow a strain or a field, and directions in which it slides are pinned. That can leave one cell's modulus a fifth too high. The moduli are Voigt's averages, an upper bound. Neighbours are counted within 1.32 times the cation's usual distance to its three nearest anions, and their means are over the cations. The mean bond length averages each kind of bond's median. The formation energy is from the elements' crystals and molecules, whose runs had their own cutoff and k-meshes, with no correction. The electrons' responses are plain r²SCAN's. The spectrum is of independent electrons on a finer mesh, with the empty bands raised by HSE06's shift. Tauc's line is fitted where α is 30,000 to 200,000 per cm, and no gap is given where it ends well below the cells' lowest transitions. The index is at 633 nm, from ε∞ in a finite field, with that spectrum's dispersion.", "check_against_measurements": {"summary": "Against measurements on dense films and bulk glasses of oxides and oxynitrides, this method's mean error, and its root-mean-square error in a change, were: density 1% low and 5% (45 cases); Young's modulus 18% low and 21% (29 cases); index 1% high and 3% (34 cases); dielectric constant κ 3% low and 37% (76 cases); Tauc gap 13% low and 23% (31 cases, and 1 with no value). Over amorphous materials of all sorts, they were 1% high and 2% for 50 bond lengths, and 1% high and 13% for 53 coordination numbers. No formation energy or thermal conductivity was compared.", "properties": {"density": {"bar": "met", "least_change_taken_as_resolved": "12%"}, "Young's modulus": {"bar": "missed, with an error in a change of 21% (23% among films), against a bar of 11% and 64% for predicting no change", "least_change_taken_as_resolved": "26%"}, "refractive index": {"bar": "missed, with an error in a change of 4.1% among films, against a bar of 3.5% and 19% for predicting no change", "least_change_taken_as_resolved": "7%"}, "dielectric constant κ": {"bar": "missed, with an error in a change of 37% (45% among films), against a bar of 15% and 90% for predicting no change", "least_change_taken_as_resolved": "57%"}, "Tauc gap": {"bar": "missed, with an error in a change of 23%, against a bar of 9% and 39% for predicting no change", "least_change_taken_as_resolved": "26%"}, "mean bond length": {"bar": "missed, with an error in a change of 2.7% among films, against a bar of 2% and 22% for predicting no change", "least_change_taken_as_resolved": "4%"}, "mean coordination number": {"bar": "missed, with an error in a change of 13% (15% among films), against a bar of 10% and 69% for predicting no change", "least_change_taken_as_resolved": "17%"}}}, "known_limit": "In the comparison with measurements, five of nine films with much La or Zr had a calculated κ of 1.6 to 1.8 times the measured one, though two of LaLuO₃ had a third too little. So a rise in κ that comes from adding either may not be real.", "atoms_in_the_cell": {"Al": 10, "Hf": 14, "O": 67, "Zr": 12}, "density_g_per_cm3": 6.593, "youngs_modulus_gpa": 148.188, "mean_coordination": 6.028, "mean_bond_length_angstrom": 2.06, "formation_energy_ev_per_atom": -3.568, "static_dielectric_constant": 17.051, "refractive_index": 2.03, "tauc_gap_ev": 5.431, "bulk_modulus_gpa": 105.988, "shear_modulus_gpa": 58.481, "electronic_dielectric_constant": 4.005, "hse06_gap_between_levels_at_gamma_ev": 5.542, "failures": [], "structure_from_the_learned_potential": {"cubic_cell_side_angstrom": 10.781, "positions_angstrom": {"Al": [[10.195, 0.535, 9.176], [6.366, 4.891, 7.076], [5.464, 2.221, 2.873], [6.489, 7.521, 2.567], [1.45, 10.571, 3.555], [1.163, 4.818, 0.383], [0.97, 8.98, 7.681], [0.475, 6.506, 6.626], [6.411, 10.738, 3.694], [8.574, 5.373, 3.228]], "Hf": [[0.227, 0.994, 5.892], [6.189, 1.445, 6.282], [1.121, 8.813, 0.601], [5.702, 9.893, 0.977], [3.448, 7.993, 2.967], [6.381, 8.236, 5.766], [3.574, 10.202, 5.902], [9.475, 6.164, 8.955], [7.355, 4.272, 0.702], [4.141, 4.47, 9.926], [9.023, 3.718, 5.746], [8.453, 9.287, 8.0], [6.129, 6.941, 9.138], [8.96, 7.349, 0.963]], "O": [[1.718, 8.897, 9.331], [1.75, 5.094, 6.693], [2.762, 6.636, 4.378], [10.751, 10.461, 10.636], [10.657, 7.358, 10.643], [4.201, 7.438, 8.428], [4.178, 3.133, 3.601], [5.879, 5.421, 10.545], [2.726, 3.345, 8.811], [5.872, 10.242, 5.316], [9.961, 4.814, 4.288], [6.092, 3.696, 2.197], [10.04, 5.106, 7.114], [8.827, 3.906, 2.155], [10.285, 7.728, 7.793], [5.003, 6.505, 2.94], [7.439, 4.738, 4.453], [9.846, 2.257, 4.609], [1.521, 4.097, 3.913], [4.324, 8.278, 5.805], [9.995, 9.027, 1.825], [9.553, 6.905, 2.931], [7.387, 7.741, 4.086], [5.385, 8.948, 2.829], [1.883, 7.577, 6.983], [4.953, 5.154, 8.119], [10.35, 10.379, 7.694], [4.629, 2.645, 10.457], [7.388, 0.364, 7.517], [1.628, 1.377, 4.289], [6.55, 1.709, 4.247], [8.452, 8.967, 5.988], [5.853, 6.224, 5.928], [5.203, 0.564, 2.443], [0.304, 4.871, 9.567], [7.68, 2.881, 10.118], [7.58, 5.726, 8.094], [5.167, 0.035, 10.008], [8.732, 5.555, 10.704], [3.316, 8.827, 0.855], [5.534, 2.046, 8.112], [4.159, 1.401, 5.847], [10.734, 7.269, 5.101], [1.334, 3.151, 1.123], [2.767, 5.418, 0.122], [7.426, 6.104, 1.991], [0.316, 5.222, 1.858], [3.902, 10.387, 7.885], [7.142, 0.536, 0.792], [7.113, 3.36, 6.531], [5.507, 8.307, 10.45], [10.161, 1.49, 1.769], [4.178, 4.513, 5.634], [1.516, 10.556, 1.843], [6.609, 8.446, 7.73], [1.649, 10.228, 6.483], [2.871, 9.632, 4.005], [8.233, 7.83, 9.557], [9.948, 2.446, 7.109], [1.554, 7.64, 2.306], [7.395, 8.631, 1.336], [0.327, 1.979, 9.442], [1.661, 2.231, 6.672], [8.572, 10.759, 9.617], [2.661, 0.469, 10.189], [10.713, 10.196, 4.411], [8.096, 10.338, 3.269]], "Zr": [[6.865, 1.221, 9.51], [2.772, 3.097, 5.105], [3.559, 6.426, 6.564], [0.76, 3.592, 8.004], [10.652, 3.256, 2.8], [3.758, 9.119, 9.502], [0.877, 6.132, 3.606], [1.22, 1.287, 0.503], [5.435, 4.849, 3.988], [8.977, 10.726, 1.389], [9.356, 8.655, 4.145], [3.729, 1.548, 8.922]]}}, "structure_relaxed_by_dft": {"cubic_cell_side_angstrom": 10.752, "positions_angstrom": {"Al": [[10.147, 0.541, 9.159], [6.335, 4.867, 7.043], [5.408, 2.226, 2.837], [6.479, 7.52, 2.551], [1.428, 10.56, 3.543], [1.178, 4.801, 0.397], [0.967, 8.953, 7.662], [0.488, 6.483, 6.612], [6.347, 10.691, 3.661], [8.544, 5.367, 3.231]], "Hf": [[0.219, 0.984, 5.901], [6.177, 1.442, 6.243], [1.117, 8.786, 0.602], [5.674, 9.882, 0.966], [3.446, 7.98, 2.969], [6.37, 8.216, 5.745], [3.559, 10.174, 5.868], [9.464, 6.14, 8.936], [7.356, 4.256, 0.698], [4.153, 4.441, 9.919], [8.996, 3.719, 5.74], [8.414, 9.267, 7.987], [6.114, 6.922, 9.107], [8.933, 7.333, 0.952]], "O": [[1.715, 8.868, 9.312], [1.765, 5.06, 6.66], [2.781, 6.585, 4.362], [10.715, 10.431, 10.604], [10.629, 7.335, 10.603], [4.199, 7.421, 8.381], [4.125, 3.147, 3.56], [5.887, 5.4, 10.516], [2.722, 3.341, 8.823], [5.852, 10.219, 5.311], [9.928, 4.813, 4.289], [6.064, 3.705, 2.185], [10.035, 5.091, 7.103], [8.796, 3.899, 2.163], [10.272, 7.707, 7.774], [4.995, 6.512, 2.901], [7.408, 4.738, 4.452], [9.803, 2.252, 4.611], [1.504, 4.077, 3.921], [4.31, 8.262, 5.749], [9.97, 8.998, 1.819], [9.531, 6.883, 2.927], [7.378, 7.71, 4.068], [5.398, 8.961, 2.86], [1.892, 7.549, 6.976], [4.938, 5.125, 8.109], [10.319, 10.36, 7.678], [4.687, 2.609, 10.412], [7.376, 0.372, 7.49], [1.607, 1.384, 4.288], [6.495, 1.71, 4.202], [8.431, 8.93, 5.98], [5.831, 6.226, 5.926], [5.135, 0.572, 2.411], [0.322, 4.858, 9.556], [7.707, 2.891, 10.059], [7.566, 5.706, 8.051], [5.161, 0.01, 9.945], [8.721, 5.533, 10.678], [3.325, 8.819, 0.873], [5.509, 2.04, 8.059], [4.137, 1.4, 5.812], [10.727, 7.256, 5.09], [1.347, 3.139, 1.132], [2.788, 5.396, 0.161], [7.41, 6.097, 1.981], [0.307, 5.205, 1.853], [3.869, 10.353, 7.849], [7.095, 0.58, 0.796], [7.099, 3.34, 6.512], [5.486, 8.273, 10.426], [10.13, 1.482, 1.771], [4.222, 4.46, 5.647], [1.502, 10.518, 1.835], [6.577, 8.441, 7.713], [1.632, 10.177, 6.451], [2.848, 9.623, 3.986], [8.21, 7.8, 9.536], [9.925, 2.436, 7.102], [1.558, 7.618, 2.304], [7.371, 8.627, 1.319], [0.316, 1.977, 9.434], [1.68, 2.186, 6.702], [8.53, 10.722, 9.61], [2.663, 0.455, 10.162], [10.666, 10.183, 4.399], [8.048, 10.312, 3.253]], "Zr": [[6.831, 1.25, 9.483], [2.771, 3.086, 5.116], [3.563, 6.404, 6.543], [0.762, 3.571, 7.998], [10.622, 3.235, 2.811], [3.752, 9.091, 9.481], [0.879, 6.104, 3.592], [1.22, 1.281, 0.502], [5.408, 4.842, 3.953], [8.932, 10.698, 1.387], [9.336, 8.623, 4.135], [3.71, 1.528, 8.868]]}}, "run_times": ["melt and quench on the learned potential PET-MAD-S 1.6 (with VASP's single points, to correct its pressure), 6 runs (100 to 103 atoms): 5,882 to 8,952 s each on 4 vCPUs (AMD EPYC).", "r²SCAN+rVV10 relaxation in VASP, 6 runs (100 to 103 atoms): 322 to 648 s each on 16 vCPUs (AMD EPYC, Intel Xeon).", "r²SCAN response to a field in VASP, 4 runs (100 to 103 atoms): 1,632 to 1,844 s each on 16 vCPUs (AMD EPYC).", "r²SCAN+rVV10 force constants in VASP, 4 runs (100 to 103 atoms): 478 to 656 s each on 16 vCPUs (AMD EPYC).", "r²SCAN+rVV10 elastic constants in VASP, 6 runs (100 to 103 atoms): 503 to 2,338 s each on 16 vCPUs (AMD EPYC).", "HSE06 levels in VASP, 4 runs (100 to 103 atoms): 171 to 383 s each on 16 vCPUs (AMD EPYC, Intel Xeon).", "r²SCAN optical spectrum in VASP, 4 runs (100 to 103 atoms): 631 to 853 s each on 16 vCPUs (AMD EPYC, Intel Xeon)."]}